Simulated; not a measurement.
{"formula": "RbMn5S8", "space_group": "P1", "property": "band gap", "method": {"name": "HSE06, without phonons or spin–orbit coupling", "program": "dft", "known_error": "In our tests on 44 magnetic insulators of 3d metals, HSE06 missed the measured gap, mostly an edge of absorption, by 0.7 eV on average, and was usually too wide."}, "notes": ["The least direct gap is taken within one spin.", "HSE06 can hold up moments and open a false gap in a compound that is really a metal, as many with one d electron or a mixed valence are.", "Coordinates of k are in the reciprocal axes of the conventional cell.", "The remaining notes are on the crystal's structure and ground state.", "The crystal's structure is within 0.1 Å of space group P-1.", "r²SCAN can choose the wrong magnetic order, or give one to a crystal that really has none."], "caution": "The crystal's structure or ground state is in some doubt; see the notes after the results.", "values": {"band_gap_eV": 0.99, "gap_type": "between opposite spins", "valence_top_at": "zone-boundary point k = (0, 0.5, 0)", "conduction_bottom_at": "zone-boundary point k = (0.5, 0, −0.5)", "least_direct_gap_eV": 1.06, "least_direct_gap_at": "zone-boundary point k = (0, 0.5, −0.5)"}, "structure": {"cell": {"a": 3.74, "b": 8.79, "c": 8.891, "alpha": 105.42, "beta": 96.13, "gamma": 90.95}, "sites": [["Rb", "1a", 0, 0, 0], ["Mn", "1a", 0.0793, 0.4665, 0.3068], ["Mn", "1a", 0.2215, 0.8422, 0.419], ["Mn", "1a", 0.5039, 0.5016, 0.0001], ["Mn", "1a", 0.7611, 0.1634, 0.5801], ["Mn", "1a", 0.9327, 0.5333, 0.691], ["S", "1a", 0.1043, 0.6528, 0.1634], ["S", "1a", 0.1778, 0.3345, 0.5038], ["S", "1a", 0.3233, 0.0191, 0.6613], ["S", "1a", 0.49, 0.672, 0.8382], ["S", "1a", 0.5172, 0.328, 0.1589], ["S", "1a", 0.6592, 0.9838, 0.3381], ["S", "1a", 0.8145, 0.6649, 0.4921], ["S", "1a", 0.9026, 0.3483, 0.8366]], "relaxed_in": "r²SCAN", "starting_structure": "a calculated one from the Alexandria database"}, "ground_state": {"method": "r²SCAN", "program": "dft", "energy_above_hull_meV_per_atom": 14, "band_gap_eV": 0.33, "magnetic_order": "ferrimagnetic"}, "notes_on_the_results": {"notes": ["The valence top is in the majority spin, and the conduction bottom in the other.", "The remaining notes are on the crystal's structure and ground state.", "The crystal's relaxation began in space group C2/m with 14 atoms in the primitive cell, and didn't keep that symmetry.", "Against the structure on which the magnetic orders were first compared, the lowest one's relaxation strains the crystal by up to 7.0% and shifts atoms by up to 0.32 Å."]}, "run_times": {"this_property": ["HSE06 single point with band energies, 2 runs (14 atoms, 30 k-points, bands at 9 k-points, spin-polarised): 54 to 86 s each on 16 vCPUs.", "PBEsol+U single point, 2 runs (14 atoms, 12 k-points, spin-polarised): 5 to 6 s each on 4 vCPUs (AMD EPYC).", "PBEsol+U search for the lowest filling of the orbitals (14 atoms, 12 k-points, spin-polarised, light settings): 14 s on 4 vCPUs (AMD EPYC).", "Together these used 39 vCPU-minutes."]}}